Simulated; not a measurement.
{"formula": "KVCl2F2", "space_group": "Cmmm", "property": "band gap", "method": {"name": "HSE06, without phonons or spin–orbit coupling", "program": "dft", "known_error": "In our tests on 44 magnetic insulators of 3d metals, HSE06 missed the measured gap, mostly an edge of absorption, by 0.7 eV on average, and was usually too wide."}, "notes": ["Whether the gap is direct is judged in the zone of the magnetic cell, which is twice as large as the crystal's primitive cell and folds its bands.", "Excitations within a partly filled d shell can absorb light far below this gap.", "The remaining notes are on the crystal's structure and ground state.", "r²SCAN+U can choose the wrong magnetic order, or give one to a crystal that really has none.", "With a U, an order of the d orbitals can distort a crystal far more than it really does."], "structure": {"cell": {"a": 7.726, "b": 7.754, "c": 8.159}, "sites": [["K", "2a", 0, 0, 0], ["K", "2b", 0.5, 0, 0], ["V", "4f", 0.25, 0.25, 0.5], ["Cl", "8m", 0.25, 0.25, 0.2068], ["F", "4h", 0.2267, 0, 0.5], ["F", "4j", 0, 0.273, 0.5]], "relaxed_in": "r²SCAN+U (U = 1 eV on V)", "starting_structure": "a calculated one, made by putting other elements into a structure from the Materials Project or the Crystallography Open Database and relaxing it with the learned potential PET-OMat"}, "values": {"band_gap_eV": 3.16, "gap_type": "direct", "least_direct_gap_eV": 3.16, "sizes_of_the_largest_moments_within_atomic_spheres_μB": {"V": 1.54}}, "ground_state": {"method": "r²SCAN+U", "program": "dft", "energy_above_hull_meV_per_atom": 13, "band_gap_eV": 1.57, "magnetic_order": "antiferromagnetic"}, "notes_on_the_results": {"notes": ["The remaining notes are on the crystal's structure and ground state.", "The crystal's structure is within 0.1 Å of space group P4/mbm.", "The crystal's relaxation began in space group P4/mbm with 12 atoms in the primitive cell, and didn't keep that symmetry."]}, "run_times": {"this_property": ["HSE06 single point with band energies (24 atoms, 3×3×3 k-mesh, bands at 8 k-points, spin-polarised): 2.1 min on 32 vCPUs (AMD EPYC)."]}}